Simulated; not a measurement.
{"formula": "GaSeCl", "space_group": "Pnnm", "property": "band gap", "method": {"name": "HSE06, without phonons or spin–orbit coupling, but for the values that name the coupling", "program": "dft", "known_error": "In our tests on 150 semiconductors to which it gave 1 to 4 eV, HSE06 missed the measured gap by 0.3 eV on average, and was up to about 1 eV too narrow in ionic ones."}, "notes": ["In our tests on 16 gaps under 4 eV, HSE06 with the coupling was 0.2 eV narrower than measured on average, and it can be 1 eV narrower in an ionic crystal."], "values": {"band_gap_eV": 3.72, "gap_type": "direct", "valence_top_at": "Γ", "conduction_bottom_at": "Γ", "least_direct_gap_eV": 3.72, "band_gap_with_spin_orbit_eV": 3.63}, "structure": {"cell": {"a": 5.571, "b": 14.268, "c": 3.777}, "sites": [["Ga", "4g", 0.0225, 0.1884, 0], ["Se", "4g", 0.2519, 0.3334, 0], ["Cl", "4g", 0.266, 0.0709, 0]], "relaxed_in": "r²SCAN+rVV10", "starting_structure": "a calculated one from the Materials Project"}, "ground_state": {"method": "r²SCAN+rVV10", "program": "dft", "energy_above_hull_meV_per_atom": 0, "band_gap_eV": 3.11, "magnetic_order": "none"}, "notes_on_the_results": {"notes": ["The gap with spin–orbit coupling is HSE06's, less the 0.09 eV that the coupling takes from the gap in r²SCAN on this structure."]}, "run_times": {"this_property": ["HSE06 single point with band energies (12 atoms, 18 k-points, bands at 4 k-points): 24 s on 16 vCPUs (AMD EPYC).", "r²SCAN single point, 2 runs (12 atoms): 17 s (32 k-points) and 31 s (140 k-points) on 4 vCPUs (Intel Xeon).", "r²SCAN single point with band energies (12 atoms, 32 k-points, bands at 74 k-points): 18 s on 16 vCPUs (Intel Xeon).", "r²SCAN single point with band energies, 2 runs (12 atoms, 32 k-points): 12 s (bands at 5 k-points) and 22 s (bands at 8 k-points) on 4 vCPUs (Intel Xeon).", "r²SCAN+SOC single point with band energies (12 atoms, 32 k-points, with a search for the band edges over many further k-points): 6 s on 16 vCPUs (AMD EPYC).", "Together these used 18 vCPU-minutes.", "Of these, the runs added for a study of the band edges with spin–orbit coupling (methods run: r²SCAN, r²SCAN+SOC) used 12 vCPU-minutes.", "A calculation may also rest on runs that weren't added for it."]}}